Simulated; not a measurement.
{"guest": "Pt", "face": "γ-TiAl(110)", "about": "Pt in place of Al, from the face inwards. That bears on whether it gathers at the face of a growing film of TiAl, or is buried in it. The face was cut from the crystal with a = 2.81, c = 4.06 Å, with Al outermost. Its indices are those of the usual four-atom cell, whose a is √2 times that one. In r²SCAN+rVV10 a thinner clean slab has a lower magnetic state, which isn't used.", "method": "Plane-wave PAW DFT in VASP 6.6.1, with its usual datasets at 450 eV. rev-vdW-DF2 made the structures, from the proposals of the learned potential PET-MAD. RPBE, BEEF-vdW and r²SCAN+rVV10 are single points on those, with all lengths scaled to each one's own lattice. The face is an ideal one, in a small cell with no other defect, and energies are electronic unless they say otherwise. The slab is Al30Ti24, 11.2 Å thick with its lowest 18 atoms held, in a cell of 0.68 nm² by 24.7 Å. Its k-mesh is 3×3 for structures and 4×4 shifted for energies, which are extrapolated from a Gaussian smearing of 0.2 eV, and have a dipole correction. The slab's runs have no spin, and each state was tested for a magnet from one start in rev-vdW-DF2. Against rev-vdW-DF2's, lengths are +1.2% in RPBE, +0.4% in BEEF-vdW, +0.0% in r²SCAN+rVV10. The guest is counted from solid Pt, and the atom that it replaces from solid Al, which needn't be in equilibrium with this compound.", "search": "One Al atom was replaced in each of 3 of its planes. At each site, PET-MAD relaxed 32 starts up to 1.5 Å off the site, and DFT the lowest one or two that stayed within 2.4 Å of it and left the other atoms on theirs. Any structure in which whole planes of the film had slid was set aside, even if lower, since these values are for the unfaulted film. The guest may be lower between the atoms, on top of the face, or where a neighbour has filled the site, none of which is sought here, and nor is any barrier.", "known_errors": ["Our check against measurements, mostly quoted ones, had only lone atoms in pure metals, with no halogen and only two on a lattice site. It added the interstitials' zero-point energies. For the deepest H's energy against the enthalpy of solution in the bulk, in 14 cases (H), rev-vdW-DF2 was off by a mean 0.11 eV (24% of their mean size), and by 21% in the changes between them, which met our mark. The first figure is 42% in RPBE, 52% in BEEF-vdW and 23% in r²SCAN+rVV10. For the face's state against the deepest, beside the enthalpy of segregation, in 15 cases (C, S, Si and H), rev-vdW-DF2 was off by a mean 0.29 eV (23% of their mean size), and by 56% in the changes between them, which missed our mark. The first figure is 25% in RPBE, 25% in BEEF-vdW and 30% in r²SCAN+rVV10. Those on a lattice site were off by 0.70 eV (50%) and 0.75 eV (79%), against measurements that we had marked beforehand as weak.", "In random samples, the differences between a case's states and tops moved by a mean 0.01 eV (1% of their mean size) and at most 0.10 eV, in 174 cases, with two more k-points each way in rev-vdW-DF2. Lone atoms' formation energies then moved by a mean 0.01 eV (1% of their mean size) and at most 0.14 eV, in 171 cases. The Bader charges' grid wasn't tested.", "Our DFT code, a second code with its own datasets, differed on the energies between states and tops by a mean 0.02 eV (1% of their mean size) and at most 0.14 eV, in 122 cases, and in r²SCAN+rVV10 by a mean 0.02 eV (1% of their mean size) and at most 0.15 eV, in 122 cases. It didn't repeat the formation energies.", "On lattice sites, a larger slab moved those differences in rev-vdW-DF2 by a mean 0.11 eV (13% of their mean size) and at most 0.53 eV, in 18 cases, and the formation energies by a mean 0.09 eV (5% of their mean size) and at most 0.59 eV, in 20 cases.", "Between the atoms, a larger slab moved those differences in rev-vdW-DF2 by a mean 0.08 eV (4% of their mean size) and at most 0.37 eV, in 9 cases, and the formation energies by a mean 0.05 eV (4% of their mean size) and at most 0.20 eV, in 9 cases.", "With three times the starts, on the same potential, 1 of 119 states and 1 of 15 tops were new or over 0.05 eV lower."], "sites": [{"site_under_the_outermost_atoms_Å": 0.0, "the_guest_lies": "in the site", "formation_energy_eV": {"rev-vdW-DF2": -1.06, "RPBE": -1.22, "BEEF-vdW": -1.15, "r²SCAN+rVV10": -1.09, "range": "0.16 eV, 14% of their mean size", "signs": "agree"}, "energy_over_that_at_5.5_Å_eV": {"rev-vdW-DF2": 0.14, "RPBE": -0.05, "BEEF-vdW": -0.1, "r²SCAN+rVV10": 0.1, "range": "0.24 eV, of values near zero", "signs": "differ"}, "in_rev-vdW-DF2": {"move_off_the_site_Å": 0.23, "height_over_the_clean_face's_outermost_atoms_Å": -0.23, "nearest_neighbours_Å": {"Al": [2.54, 2.71, 2.71], "Ti": [2.7, 2.7, 2.72, 2.72]}, "bader_charge_e": -1.97, "largest_move_of_a_film_atom_Å": 0.11, "it_and_its_neighbours_Å": "Pt 0.00 0.00 -0.23; Al 0.00 0.00 -2.77; Ti 1.48 1.98 -1.31; Ti -1.48 -1.98 -1.30; Al 0.89 -2.55 0.01; Al -0.89 2.55 0.01; Ti -2.41 0.64 -1.32; Ti 2.41 -0.64 -1.32"}}, {"site_under_the_outermost_atoms_Å": 2.7, "the_guest_lies": "in the site", "formation_energy_eV": {"rev-vdW-DF2": -1.27, "RPBE": -1.25, "BEEF-vdW": -1.13, "r²SCAN+rVV10": -1.28, "range": "0.15 eV, 12% of their mean size", "signs": "agree"}, "energy_over_that_at_5.5_Å_eV": {"rev-vdW-DF2": -0.08, "RPBE": -0.09, "BEEF-vdW": -0.08, "r²SCAN+rVV10": -0.09, "range": "0.01 eV, of values near zero", "signs": "agree"}, "in_rev-vdW-DF2": {"move_off_the_site_Å": 0.07, "height_over_the_clean_face's_outermost_atoms_Å": -2.8, "nearest_neighbours_Å": {"Al": [2.69, 2.72, 2.73, 2.73], "Ti": [2.83, 2.83, 2.84, 2.84, 2.89, 2.89, 2.9, 2.9]}, "bader_charge_e": -2.63, "largest_move_of_a_film_atom_Å": 0.08, "it_and_its_neighbours_Å": "Pt 0.00 0.00 -2.80; Al 0.00 0.00 -5.49; Al 0.00 0.00 -0.09; Al -0.89 2.58 -2.75; Al 0.89 -2.58 -2.75; Ti 1.48 1.99 -4.16; Ti -1.48 -1.99 -4.16; Ti 2.41 -0.65 -4.17; Ti -2.41 0.65 -4.16; Ti 2.40 -0.64 -1.32; Ti -2.40 0.64 -1.32; Ti 1.49 1.99 -1.32; Ti -1.49 -1.99 -1.32"}}, {"site_under_the_outermost_atoms_Å": 5.5, "the_guest_lies": "in the site", "formation_energy_eV": {"rev-vdW-DF2": -1.2, "RPBE": -1.16, "BEEF-vdW": -1.04, "r²SCAN+rVV10": -1.19, "range": "0.16 eV, 14% of their mean size", "signs": "agree"}, "in_rev-vdW-DF2": {"move_off_the_site_Å": 0.02, "height_over_the_clean_face's_outermost_atoms_Å": -5.56, "nearest_neighbours_Å": {"Al": [2.73, 2.73, 2.73, 2.79], "Ti": [2.83, 2.83, 2.84, 2.84, 2.84, 2.85, 2.86, 2.86]}, "bader_charge_e": -2.62, "largest_move_of_a_film_atom_Å": 0.1, "it_and_its_neighbours_Å": "Pt 0.00 0.00 -5.56; Al 0.89 -2.58 -5.55; Al -0.90 2.58 -5.55; Al 0.00 0.00 -2.83; Al 0.00 0.00 -8.35; Ti 1.47 1.99 -6.94; Ti -1.47 -1.99 -6.94; Ti -2.40 0.65 -6.94; Ti 2.40 -0.65 -6.94; Ti -1.48 -1.99 -4.18; Ti 1.48 2.00 -4.18; Ti 2.41 -0.65 -4.17; Ti -2.41 0.65 -4.17"}}], "run_times": ["rev-vdW-DF2 single points on a crystal at several volumes in VASP, 3 runs (1 to 2 atoms): 267 to 364 s each on 16 vCPUs (AMD EPYC, Intel Xeon).", "RPBE single points on a crystal at several volumes in VASP, 3 runs (1 to 2 atoms): 19 to 44 s each on 16 vCPUs (AMD EPYC).", "BEEF-vdW single points on a crystal at several volumes in VASP, 3 runs (1 to 2 atoms): 256 to 467 s each on 16 vCPUs (AMD EPYC, Intel Xeon).", "r²SCAN+rVV10 single points on a crystal at several volumes in VASP, 3 runs (1 to 2 atoms): 100 to 143 s each on 16 vCPUs (AMD EPYC).", "a search with the learned potential PET-MAD, 4 runs (54 atoms): 42 to 64 s each on 16 vCPUs (AMD EPYC).", "rev-vdW-DF2 relaxation of a slab in VASP, with the learned potential PET-MAD choosing the steps, 5 runs (54 atoms): 562 to 755 s each on 16 vCPUs (AMD EPYC, Intel Xeon).", "rev-vdW-DF2 single point on a slab in VASP, with Bader's charges by critic2, 4 runs (54 atoms): 518 to 651 s each on 16 vCPUs (AMD EPYC, Intel Xeon).", "RPBE, BEEF-vdW and r²SCAN+rVV10 single points on a slab in VASP, 4 runs (54 atoms): 2,292 to 2,964 s each on 16 vCPUs (AMD EPYC, Intel Xeon).", "rev-vdW-DF2 test for spin in VASP, 4 runs (54 atoms): 1,442 to 2,130 s each on 16 vCPUs (AMD EPYC, Intel Xeon)."]}